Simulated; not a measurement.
{"formula": "LiRuPdSi", "space_group": "F-43m", "property": "Bader charges", "method": {"name": "r²SCAN, with Bader's analysis of the density", "program": "our DFT code", "known_error": "In our tests on over 100 crystals, our DFT code's and VASP's mean charges of an element differed by 0.01 e in the median, and by about 0.3 e at most, in perchlorates, where our DFT code's match a calculation with all the electrons."}, "notes": ["A Bader charge is not an oxidation state: in a salt it's usually smaller, and in an alloy it also counts how the atoms share the space.", "Our own script averages the atoms' charges, and gives any maximum of the density on a bond between two like atoms of a non-metal or metalloid to those atoms.", "Electrons between the atoms, as in an electride, count as an atom's unless the density has a maximum there."], "structure": {"cell": {"a": 5.794}, "sites": [["Li", "4a", 0, 0, 0], ["Ru", "4c", 0.25, 0.25, 0.25], ["Pd", "4d", 0.75, 0.75, 0.75], ["Si", "4b", 0.5, 0.5, 0.5]], "relaxed_in": "r²SCAN", "starting_structure": "a calculated one from the Alexandria database"}, "values": {"mean_charges_e": {"Li": 0.83, "Ru": -0.69, "Pd": -0.75, "Si": 0.6}, "mean_basin_volumes_Å3": {"Li": 2.7, "Ru": 17.7, "Pd": 17.1, "Si": 11.2}}, "ground_state": {"method": "r²SCAN", "program": "our DFT code", "energy_above_hull_meV_per_atom": 0, "magnetic_order": "none"}, "run_times": {"this_property": ["Our DFT code, r²SCAN single point with Bader charges (4 atoms, 16×16×16 k-mesh): 17 s on 4 vCPUs (Intel Xeon)."]}}